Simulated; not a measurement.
{"formula": "TiVO3", "space_group": "P1", "property": "band gap", "method": {"name": "HSE06, without phonons or spin–orbit coupling", "program": "dft", "known_error": "In our tests on seven magnetic oxides of Ti or V, HSE06's gap was 0.9 to 2.2 eV wider than the measured one."}, "notes": ["The least direct gap is taken within one spin.", "HSE06's band edges were sought on its k-mesh, at points where the ground state's bands lie at or near their edges, and where its own levels pointed to a narrower gap. So a place that symmetry doesn't fix is usually taken from those bands, and is only rough.", "HSE06 can hold up moments and open a false gap in a compound that is really a metal, as many with one d electron or a mixed valence are.", "Coordinates of k are in the reciprocal axes of the conventional cell.", "The remaining notes are on the crystal's structure and ground state.", "r²SCAN+U can choose the wrong magnetic order, or give one to a crystal that really has none."], "caution": "The crystal's structure or ground state is in some doubt; see the notes after the results.", "values": {"band_gap_eV": 1.12, "gap_type": "indirect", "valence_top_at": "near k = (0.09, 0.28, 0.16)", "conduction_bottom_at": "near k = (−0.14, 0.02, 0.2)", "least_direct_gap_eV": 1.18, "least_direct_gap_at": "near k = (−0.14, 0.02, 0.2)", "sizes_of_the_largest_moments_within_atomic_spheres_μB": {"V": 2.02}}, "structure": {"cell": {"a": 5.063, "b": 5.511, "c": 7.532, "alpha": 83.23, "beta": 90.14, "gamma": 90.21}, "sites": [["Ti", "1a", 0, 0, 0], ["Ti", "1a", -0.0011, 0.4157, 0.706], ["Ti", "1a", 0.4902, 0.5313, 0.4903], ["Ti", "1a", 0.982, 0.3983, 0.2033], ["V", "1a", 0.4932, 0.907, 0.1939], ["V", "1a", 0.4991, 0.911, 0.6928], ["V", "1a", 0.4959, 0.5231, -0.002], ["V", "1a", 0.9957, 0.0235, 0.5023], ["O", "1a", 0.1357, 0.3682, 0.941], ["O", "1a", 0.1428, 0.0708, 0.2424], ["O", "1a", 0.1863, 0.7009, 0.5995], ["O", "1a", 0.305, 0.2378, 0.5961], ["O", "1a", 0.3255, 0.8765, 0.9416], ["O", "1a", 0.3272, 0.5518, 0.2559], ["O", "1a", 0.65, 0.8569, 0.4433], ["O", "1a", 0.6662, 0.5571, 0.7426], ["O", "1a", 0.7009, 0.2146, 0.0995], ["O", "1a", 0.8179, 0.71, 0.0977], ["O", "1a", 0.8299, 0.3737, 0.4414], ["O", "1a", 0.8573, 0.0681, 0.7612]], "relaxed_in": "r²SCAN+U (U = 1.4 eV on Ti and 1 eV on V)", "starting_structure": "a calculated one from the Materials Project"}, "ground_state": {"method": "r²SCAN+U", "program": "dft", "energy_above_hull_meV_per_atom": 29, "band_gap_eV": 0.59, "magnetic_order": "ferrimagnetic"}, "notes_on_the_results": {"notes": ["Both edges belong to the spin of the positive moments.", "The remaining notes are on the crystal's structure and ground state.", "The crystal lies 29 meV per atom above another structure of this formula, one from the Materials Project in space group R-3.", "Its opposed V moments are equal, as in an antiferromagnet, and it counts as ferrimagnetic only because no symmetry relates their sites."]}, "run_times": {"this_property": ["HSE06 single point with band energies (20 atoms, 32 k-points, bands at 7 k-points, spin-polarised): 94 s on 16 vCPUs (AMD EPYC)."]}}